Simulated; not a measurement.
{"series": "Adatoms on Al(111) with Ga in a quarter of its top layer", "what_changes": "the adatom", "about": "These values are gathered from the members' own records, and the series may have further members that aren't given here. A pair of members is compared in the methods that have both. The methods disagree on it if two put it in opposite orders, each by more than any stated margin, and it's otherwise too close to tell if one is within that margin. Signs are counted likewise. A percentage is null where the mean size is within the margin. Agreement between methods doesn't show that they're right.", "quantities": [{"quantity": "barrier for hopping, in the easiest direction, in eV", "methods_and_checks": ["Plane-wave PAW in the DFT code. Sites and paths were searched on a learned potential that was corrected to each member's first method, and were converged in every semilocal one, while any hybrid's values are single points. A barrier for hopping is the highest saddle on the lowest route that was found from the adatom's lowest site to a copy of it, less that site's energy. On flat faces, mostly of metals, r²SCAN+rVV10's barriers have a median error of 26% against 87 measurements, which misses our mark of 20%. No strained, capped, alloyed or partly covered metal was among them."], "members": [{"member": "Al", "r²SCAN+rVV10": 0.068, "PBEsol": 0.055, "RPBE": 0.115}, {"member": "Co", "note": "Its own record lists a doubt, and the adatom is only metastable on the surface. A rearranged structure has an adsorption energy of -5.04 eV in r²SCAN+rVV10.", "r²SCAN+rVV10": 0.154, "RPBE": 0.365}, {"member": "Cu", "note": "Its own record lists a doubt, and the adatom is only metastable on the surface.", "r²SCAN+rVV10": 0.103, "PBEsol": 0.091, "RPBE": 0.146}, {"member": "Mo", "note": "Its own record lists a doubt, and the adatom is only metastable on the surface. A rearranged structure has an adsorption energy of -3.02 eV in r²SCAN+rVV10.", "r²SCAN+rVV10": 0.143, "PBEsol": 0.442, "RPBE": 0.442}], "agreement": {"margin": 0.02, "all methods": {"on_each_member's_sign": {"agree": 4, "disagree": 0}, "on_each_pair's_order": {"agree": 5, "disagree": 0, "too_close_to_tell": 1}}, "RPBE against r²SCAN+rVV10": {"on_each_member's_sign": {"agree": 4, "disagree": 0}, "on_each_pair's_order": {"agree": 5, "disagree": 0, "too_close_to_tell": 1}, "mean_difference": 0.15, "mean_absolute_difference_as_percent_of_the_mean_size": 128.2, "mean_absolute_difference_in_changes_between_members_as_percent_of_their_mean_size": 312.8}, "PBEsol against r²SCAN+rVV10": {"on_each_member's_sign": {"agree": 3, "disagree": 0}, "on_each_pair's_order": {"agree": 3, "disagree": 0}, "mean_difference": 0.0913, "mean_absolute_difference_as_percent_of_the_mean_size": 103.2, "mean_absolute_difference_in_changes_between_members_as_percent_of_their_mean_size": 416.0}}}, {"quantity": "barrier for exchange with a surface atom, in eV", "methods_and_checks": ["Plane-wave PAW in the DFT code. Sites and paths were searched on a learned potential that was corrected to each member's first method, and were converged in every semilocal one, while any hybrid's values are single points. In an exchange the adatom takes a surface atom's place, and that atom becomes the adatom. On flat faces, mostly of metals, r²SCAN+rVV10's barriers have a median error of 26% against 87 measurements, which misses our mark of 20%. No strained, capped, alloyed or partly covered metal was among them."], "members": [{"member": "Al", "r²SCAN+rVV10": 0.464, "PBEsol": 0.403, "RPBE": 0.307}, {"member": "Co", "note": "Its own record lists a doubt, and the adatom is only metastable on the surface. A rearranged structure has an adsorption energy of -5.04 eV in r²SCAN+rVV10.", "r²SCAN+rVV10": 0.135, "PBEsol": 0.214, "RPBE": 0.15}, {"member": "Cu", "note": "Its own record lists a doubt, and the adatom is only metastable on the surface.", "r²SCAN+rVV10": 0.196, "PBEsol": 0.152, "RPBE": 0.176}, {"member": "Mo", "note": "Its own record lists a doubt, and the adatom is only metastable on the surface. A rearranged structure has an adsorption energy of -3.02 eV in r²SCAN+rVV10.", "r²SCAN+rVV10": 0.071, "PBEsol": 0.034}], "agreement": {"margin": 0.02, "all methods": {"on_each_member's_sign": {"agree": 4, "disagree": 0}, "on_each_pair's_order": {"agree": 5, "disagree": 1}}, "PBEsol against r²SCAN+rVV10": {"on_each_member's_sign": {"agree": 4, "disagree": 0}, "on_each_pair's_order": {"agree": 5, "disagree": 1}, "mean_difference": -0.0158, "mean_absolute_difference_as_percent_of_the_mean_size": 25.5, "mean_absolute_difference_in_changes_between_members_as_percent_of_their_mean_size": 34.4}, "RPBE against r²SCAN+rVV10": {"on_each_member's_sign": {"agree": 3, "disagree": 0}, "on_each_pair's_order": {"agree": 3, "disagree": 0}, "mean_difference": -0.054, "mean_absolute_difference_as_percent_of_the_mean_size": 24.2, "mean_absolute_difference_in_changes_between_members_as_percent_of_their_mean_size": 52.3}}}, {"quantity": "adsorption energy, in eV", "methods_and_checks": ["Plane-wave PAW in the DFT code. Sites and paths were searched on a learned potential that was corrected to each member's first method, and were converged in every semilocal one, while any hybrid's values are single points. An adsorption energy is from the clean slab and the free atom, and is negative where the atom binds. Against 26 measured adsorption energies of metal atoms, nearly all on metals, r²SCAN+rVV10's median error is 26% (0.53 eV; always guessing the measured median gives 15%), and it binds too strongly in 21. That misses our mark of 10%."], "members": [{"member": "Al", "r²SCAN+rVV10": -2.874, "PBEsol": -2.979, "RPBE": -2.482}, {"member": "Co", "note": "Its own record lists a doubt, and the adatom is only metastable on the surface. A rearranged structure has an adsorption energy of -5.04 eV in r²SCAN+rVV10.", "r²SCAN+rVV10": -3.185, "PBEsol": -4.327, "RPBE": -3.216}, {"member": "Cu", "note": "Its own record lists a doubt, and the adatom is only metastable on the surface.", "r²SCAN+rVV10": -3.1, "PBEsol": -3.162, "RPBE": -2.458}, {"member": "Mo", "note": "Its own record lists a doubt, and the adatom is only metastable on the surface. A rearranged structure has an adsorption energy of -3.02 eV in r²SCAN+rVV10.", "r²SCAN+rVV10": -2.654, "PBEsol": -3.941, "RPBE": -2.979}, {"member": "W", "note": "Its own record lists a doubt, and the adatom is only metastable on the surface. A rearranged structure has an adsorption energy of -7.41 eV in r²SCAN+rVV10.", "r²SCAN+rVV10": -3.837, "PBEsol": -5.021}], "agreement": {"margin": 0.02, "all methods": {"on_each_member's_sign": {"agree": 5, "disagree": 0}, "on_each_pair's_order": {"agree": 7, "disagree": 3}}, "PBEsol against r²SCAN+rVV10": {"on_each_member's_sign": {"agree": 5, "disagree": 0}, "on_each_pair's_order": {"agree": 8, "disagree": 2}, "mean_difference": -0.756, "mean_absolute_difference_as_percent_of_the_mean_size": 24.2, "mean_absolute_difference_in_changes_between_members_as_percent_of_their_mean_size": 131.8}, "RPBE against r²SCAN+rVV10": {"on_each_member's_sign": {"agree": 4, "disagree": 0}, "on_each_pair's_order": {"agree": 3, "disagree": 3}, "mean_difference": 0.169, "mean_absolute_difference_as_percent_of_the_mean_size": 11.8, "mean_absolute_difference_in_changes_between_members_as_percent_of_their_mean_size": 182.7}}}]}